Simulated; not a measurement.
{"formula": "ScNb2Al", "space_group": "P4/mmm", "property": "electric field gradients and quadrupole couplings", "method": {"name": "r²SCAN", "program": "dft", "known_error": "In our tests on 74 crystals, 83 quadrupole couplings of various elements lay typically 10% from the measured ones, and within 25% four times in five, though small ones can be far off."}, "notes": ["The gradients are for atoms at rest. Vzz is the tensor's principal value of largest size. A coupling is the size of eQVzz/h, for the isotope's tabulated quadrupole moment Q (Stone, IAEA, INDC(NDS)-0833, 2021)."], "caution": "Some of these results are doubtful; see the notes after them.", "values": {"sites": {"Sc": {"Vzz_1e21_V_per_m2": -3.49, "asymmetry": 0.0, "isotope": "45Sc", "quadrupole_coupling_size_MHz": 18.5, "highest_NQR_line_MHz": 3.97}, "Nb": {"Vzz_1e21_V_per_m2": -2.24, "asymmetry": 0.95, "isotope": "93Nb", "quadrupole_coupling_size_MHz": 17.4, "highest_NQR_line_MHz": 2.67}, "Al": {"Vzz_1e21_V_per_m2": -1.26, "asymmetry": 0.0, "Vzz_axis": "along c", "isotope": "27Al", "quadrupole_coupling_size_MHz": 4.47, "highest_NQR_line_MHz": 1.34}}}, "structure": {"cell": {"a": 4.009, "c": 4.579}, "sites": [["Sc", "1a", 0, 0, 0], ["Nb", "2e", 0, 0.5, 0.5], ["Al", "1c", 0.5, 0.5, 0]], "relaxed_in": "r²SCAN", "starting_structure": "a calculated one from the Alexandria database"}, "ground_state": {"method": "r²SCAN", "program": "dft", "energy_above_hull_meV_per_atom": 112, "magnetic_order": "none"}, "notes_on_the_results": {"notes": ["By Löwdin's projections, Al's p orbital along the axis of Vzz holds 0.93 electrons, and the two across it 0.82 each on average. These counts move charge from anions to cations, so they compare only between sites with like neighbours, and to about 0.03 electron. In our tests an imbalance of under 0.2 electron followed the gradient poorly.", "At Sc and Nb, a coarser mesh of k-points may change the gradient by up to a quarter, or by 0.04 × 10²¹ V/m² where it is small.", "Where the asymmetry is near 1, Vzz's sign and axis say little."]}, "run_times": {"this_property": ["r²SCAN single point with electric field gradients (4 atoms, 13,328 k-points): 11 s on 16 vCPUs (Intel Xeon).", "r²SCAN single point with electric field gradients (4 atoms, 5,200 k-points): 15 s on 4 vCPUs (AMD EPYC).", "r²SCAN single point (4 atoms, 2,880 k-points): 14 s on 4 vCPUs (AMD EPYC).", "Together these used 4.9 vCPU-minutes."]}}